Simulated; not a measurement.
{"material": "amorphous B₀.₉Ti₀.₁O₁.₅₅ on monolayer MoS₂", "family": "amorphous insulators on monolayer channels", "design": {"channel": "MoS2", "host": "B", "guest": "Ti", "share": 0.1, "nitrogen": 0}, "what": "one cell of amorphous B₀.₉Ti₀.₁O₁.₅₅", "formula": "Ti5B46O79", "method": "Quenched from the melt with the learned potential PET-MAD, which also gave the vibrations, and relaxed with its cell in r²SCAN (our DFT code). The gap with vibrations is from one snapshot, so its difference from the gap at rest is noisy. A gap is at Γ. It passes over one filled level for every 20 anions, and up to as many empty ones that are spread over fewer than ten atoms. The optical permittivity is from r²SCAN in VASP.", "check_against_measurements": {"summary": "This method failed its check, against 20 barriers for holes by photoemission on MoS₂ and WS₂ of one or more layers. A change of insulator was 1.31 eV off (root mean square), where 0.5 was allowed and predicting no change gives 1.28. The values were 1.0 eV off, and the worst, one each of TiO₂ and ZnO, 2.5 eV. Three changes of channel on silica were 0.95 eV off, against 0.57. Six conduction edges by internal photoemission were from 0.4 eV too low to 1.4 eV too high. These figures are from before hydrogen was tethered to the anions in the melt. The channel's gap, which the barrier for electrons subtracts, is unchecked, as are the density, the permittivity and the bonds.", "properties": {}}, "caveats": ["By our own rule, a cell is partly crystallised if its cations' strongest Bragg peak is over half a perfect crystal's. Glassy ones have 0.15 to 0.4 of it, and some lie between.", "The hybrid's gaps of these glasses can miss those of real films by about 2 eV either way. Silica's is 9.9 eV against a measured 8.9 (Afanas'ev and Stesmans, 2000)."], "quench_ps": 13.8, "partly_crystallised": false, "density_g_cm3": 1.598, "optical_permittivity_zz": 2.041, "gap_ev": {"r2scan": 4.055, "hse06": 5.382, "dielectric_dependent_pbe0": 8.755, "dielectric_dependent_pbe0_with_vibrations": 8.534}, "cations": {"B": {"anions_around": 3.0, "median_bond_angstrom": 1.367}, "Ti": {"anions_around": 4.8, "median_bond_angstrom": 1.825}}, "largest_force_left_ev_angstrom": 0.122, "structure_from_learned_potential": {"lattice_angstrom": [[12.59, 0.0, 0.0], [0.0, 12.59, 0.0], [0.0, 0.0, 12.59]], "sites_fractional": [["O", 0.1925, 0.6371, 0.8329], ["B", 0.9192, 0.1527, 0.0531], ["B", 0.5798, 0.8858, 0.5778], ["O", 0.2071, 0.7667, 0.9705], ["O", 0.6726, 0.4605, 0.1492], ["O", 0.1277, 0.0137, 0.2009], ["O", 0.7907, 0.4949, 0.3275], ["O", 0.4571, 0.5425, 0.1829], ["B", 0.6005, 0.9377, 0.9045], ["O", 0.2169, 0.3915, 0.9908], ["B", 0.9934, 0.2402, 0.8924], ["O", 0.0976, 0.6903, 0.5024], ["O", 0.6405, 0.8903, 0.6661], ["B", 0.0414, 0.9733, 0.6151], ["O", 0.5071, 0.9646, 0.5601], ["O", 0.8293, 0.7996, 0.0268], ["O", 0.1403, 0.2394, 0.0788], ["O", 0.4827, 0.8262, 0.283], ["B", 0.0681, 0.1647, 0.6297], ["O", 0.9841, 0.8208, 0.8497], ["O", 0.061, 0.8995, 0.5395], ["O", 0.237, 0.2666, 0.2381], ["Ti", 0.6708, 0.4072, 0.3122], ["O", 0.9427, 0.1662, 0.9467], ["O", 0.3923, 0.0764, 0.4709], ["B", 0.0766, 0.911, 0.4333], ["O", 0.632, 0.0061, 0.8188], ["O", 0.5462, 0.8418, 0.869], ["B", 0.1548, 0.6762, 0.7392], ["B", 0.0902, 0.7175, 0.3977], ["B", 0.9482, 0.288, 0.2054], ["B", 0.0177, 0.5818, 0.2699], ["O", 0.6825, 0.3527, 0.4467], ["O", 0.6751, 0.7291, 0.9497], ["B", 0.5113, 0.4093, 0.6918], ["O", 0.6926, 0.9159, 0.9717], ["B", 0.8825, 0.4483, 0.304], ["B", 0.6139, 0.4858, 0.0752], ["O", 0.4414, 0.1793, 0.3186], ["B", 0.5342, 0.0422, 0.0639], ["O", 0.9579, 0.0626, 0.26], ["O", 0.2819, 0.2117, 0.4131], ["B", 0.4638, 0.5293, 0.2926], ["B", 0.3911, 0.6542, 0.4218], ["B", 0.2381, 0.4375, 0.4749], ["O", 0.0273, 0.0777, 0.5857], ["O", 0.7846, 0.3679, 0.778], ["Ti", 0.5878, 0.154, 0.2978], ["O", 0.6383, 0.6368, 0.5714], ["B", 0.6696, 0.2554, 0.4923], ["O", 0.4121, 0.3677, 0.7042], ["O", 0.3215, 0.7368, 0.4054], ["O", 0.4667, 0.6562, 0.4978], ["B", 0.6245, 0.542, 0.62], ["O", 0.0421, 0.2693, 0.6053], ["B", 0.0447, 0.8455, 0.764], ["B", 0.7291, 0.9661, 0.2586], ["B", 0.4756, 0.0088, 0.4678], ["B", 0.2037, 0.6642, 0.937], ["B", 0.5044, 0.5981, 0.9593], ["O", 0.5495, 0.4836, 0.3344], ["B", 0.5826, 0.7457, 0.8923], ["O", 0.0295, 0.9432, 0.7181], ["O", 0.2359, 0.8821, 0.116], ["O", 0.7105, 0.4952, 0.6676], ["O", 0.2147, 0.5814, 0.0076], ["O", 0.5394, 0.0836, 0.1533], ["O", 0.2258, 0.388, 0.3794], ["O", 0.339, 0.6933, 0.1771], ["B", 0.6531, 0.9879, 0.7172], ["B", 0.374, 0.1541, 0.3965], ["O", 0.9146, 0.2411, 0.1139], ["O", 0.1377, 0.1631, 0.7173], ["O", 0.0895, 0.6483, 0.3147], ["O", 0.951, 0.2905, 0.8049], ["B", 0.4049, 0.6229, 0.1303], ["O", 0.983, 0.6058, 0.168], ["O", 0.4272, 0.6352, 0.024], ["O", 0.8252, 0.9369, 0.2149], ["O", 0.8123, 0.1829, 0.7362], ["O", 0.6351, 0.2792, 0.2526], ["O", 0.0604, 0.8328, 0.0698], ["O", 0.3833, 0.5689, 0.3543], ["O", 0.6567, 0.8854, 0.275], ["O", 0.7141, 0.2462, 0.5931], ["B", 0.5624, 0.6982, 0.525], ["O", 0.171, 0.5196, 0.4918], ["B", 0.1439, 0.2637, 0.187], ["O", 0.2759, 0.9295, 0.2877], ["B", 0.0573, 0.0279, 0.2831], ["B", 0.7303, 0.8177, 0.9838], ["O", 0.0989, 0.2765, 0.9013], ["O", 0.083, 0.8226, 0.3701], ["B", 0.1556, 0.3019, 0.9948], ["O", 0.5278, 0.6512, 0.8691], ["O", 0.1595, 0.6039, 0.658], ["O", 0.5225, 0.0, 0.9731], ["O", 0.5648, 0.508, 0.9876], ["O", 0.619, 0.1753, 0.4436], ["Ti", 0.9594, 0.7744, 0.9829], ["B", 0.8899, 0.0182, 0.1868], ["B", 0.7339, 0.1637, 0.6599], ["O", 0.6899, 0.0675, 0.6511], ["B", 0.2117, 0.9453, 0.2032], ["O", 0.3169, 0.4081, 0.5449], ["B", 0.6953, 0.4073, 0.7282], ["B", 0.5576, 0.8989, 0.314], ["B", 0.1668, 0.8262, 0.0529], ["O", 0.0514, 0.2824, 0.2397], ["O", 0.5834, 0.8028, 0.507], ["O", 0.1181, 0.7767, 0.7236], ["B", 0.8419, 0.2791, 0.7698], ["B", 0.1668, 0.4852, 0.0156], ["O", 0.7097, 0.0689, 0.2775], ["O", 0.0658, 0.4772, 0.0561], ["B", 0.143, 0.6051, 0.5506], ["O", 0.5957, 0.3667, 0.7472], ["Ti", 0.1084, 0.3024, 0.7309], ["O", 0.9791, 0.4966, 0.3219], ["Ti", 0.3439, 0.7998, 0.2763], ["O", 0.9863, 0.6306, 0.9826], ["B", 0.0091, 0.572, 0.0699], ["B", 0.3199, 0.3861, 0.6502], ["O", 0.5285, 0.9872, 0.3724], ["O", 0.8917, 0.0542, 0.0839], ["O", 0.8767, 0.3476, 0.2595], ["B", 0.2499, 0.2887, 0.3455], ["O", 0.5261, 0.4953, 0.6277], ["O", 0.0821, 0.0078, 0.3865], ["O", 0.2264, 0.3747, 0.7071]]}, "structure_after_r2scan": {"lattice_angstrom": [[12.404, -0.418, -0.225], [-0.418, 13.625, 0.053], [-0.225, 0.053, 12.318]], "sites_fractional": [["O", 0.2198, 0.6257, 0.8279], ["B", 0.8888, 0.2406, 0.107], ["B", 0.557, 0.8695, 0.568], ["O", 0.2269, 0.7487, 0.9654], ["O", 0.589, 0.4334, 0.1082], ["O", 0.1556, 0.9744, 0.2036], ["O", 0.7437, 0.4787, 0.266], ["O", 0.4608, 0.5525, 0.1576], ["B", 0.611, 0.9528, 0.8742], ["O", 0.1918, 0.4051, 0.03], ["B", 0.9572, 0.2726, 0.9208], ["O", 0.1243, 0.6782, 0.4911], ["O", 0.6347, 0.908, 0.637], ["B", 0.0672, 0.9371, 0.6268], ["O", 0.4848, 0.9279, 0.5151], ["O", 0.8528, 0.842, 0.9976], ["O", 0.1049, 0.2667, 0.1198], ["O", 0.5243, 0.8266, 0.3044], ["B", 0.0777, 0.119, 0.6684], ["O", 0.0032, 0.763, 0.8412], ["O", 0.0749, 0.8771, 0.5404], ["O", 0.2152, 0.2454, 0.2782], ["Ti", 0.6305, 0.3822, 0.2565], ["O", 0.8845, 0.2556, 0.9945], ["O", 0.4204, 0.0794, 0.4609], ["B", 0.0813, 0.8886, 0.4309], ["O", 0.6294, 0.0195, 0.7844], ["O", 0.5537, 0.8596, 0.8438], ["B", 0.1834, 0.6596, 0.7292], ["B", 0.0955, 0.7096, 0.3899], ["B", 0.9463, 0.3446, 0.2648], ["B", 0.0016, 0.5931, 0.2566], ["O", 0.6568, 0.3358, 0.397], ["O", 0.6913, 0.766, 0.925], ["B", 0.4954, 0.4038, 0.7303], ["O", 0.712, 0.9406, 0.935], ["B", 0.8472, 0.4902, 0.2975], ["B", 0.5286, 0.5003, 0.0734], ["O", 0.458, 0.1806, 0.3057], ["B", 0.5197, 0.0517, 0.031], ["O", 0.0281, 0.0842, 0.2391], ["O", 0.3304, 0.2243, 0.4329], ["B", 0.45, 0.5074, 0.2703], ["B", 0.4167, 0.625, 0.4209], ["B", 0.2433, 0.4342, 0.4911], ["O", 0.0655, 0.0365, 0.6104], ["O", 0.7784, 0.3523, 0.7689], ["Ti", 0.5896, 0.1469, 0.2482], ["O", 0.6198, 0.6376, 0.6423], ["B", 0.6747, 0.2468, 0.4413], ["O", 0.395, 0.3591, 0.7414], ["O", 0.3596, 0.7082, 0.4206], ["O", 0.4963, 0.6083, 0.4959], ["B", 0.608, 0.5448, 0.6837], ["O", 0.0429, 0.2091, 0.631], ["B", 0.066, 0.8016, 0.761], ["B", 0.7451, 0.9946, 0.2441], ["B", 0.4826, 0.0036, 0.4424], ["B", 0.224, 0.654, 0.9336], ["B", 0.5024, 0.6348, 0.9507], ["O", 0.4927, 0.4247, 0.2922], ["B", 0.5911, 0.7736, 0.8737], ["O", 0.0545, 0.8971, 0.7276], ["O", 0.2538, 0.8598, 0.1109], ["O", 0.6979, 0.4947, 0.7109], ["O", 0.2306, 0.5773, 0.0087], ["O", 0.4937, 0.0986, 0.112], ["O", 0.2349, 0.371, 0.4063], ["O", 0.3674, 0.6993, 0.1942], ["B", 0.6437, 0.0023, 0.6801], ["B", 0.4039, 0.1609, 0.3956], ["O", 0.8915, 0.3226, 0.1684], ["O", 0.127, 0.1321, 0.7723], ["O", 0.0841, 0.6493, 0.3016], ["O", 0.933, 0.2689, 0.8098], ["B", 0.4241, 0.6486, 0.1272], ["O", 0.0223, 0.5438, 0.1622], ["O", 0.4558, 0.6866, 0.0314], ["O", 0.8565, 0.0014, 0.2494], ["O", 0.7918, 0.1846, 0.7085], ["O", 0.6418, 0.2635, 0.1952], ["O", 0.0765, 0.7994, 0.0595], ["O", 0.3939, 0.5602, 0.3376], ["O", 0.6935, 0.9134, 0.2934], ["O", 0.7074, 0.2445, 0.5511], ["B", 0.5531, 0.675, 0.5643], ["O", 0.1966, 0.5219, 0.4736], ["B", 0.1203, 0.2711, 0.2328], ["O", 0.2953, 0.8894, 0.2952], ["B", 0.0888, 0.0096, 0.2772], ["B", 0.7507, 0.8524, 0.9524], ["O", 0.0693, 0.2917, 0.9336], ["O", 0.0829, 0.8068, 0.3675], ["B", 0.1251, 0.3221, 0.0326], ["O", 0.5317, 0.6834, 0.8601], ["O", 0.1961, 0.5969, 0.6453], ["O", 0.5358, 0.0032, 0.9477], ["O", 0.5178, 0.5376, 0.9702], ["O", 0.6665, 0.1631, 0.3822], ["Ti", 0.957, 0.7596, 0.9786], ["B", 0.9206, 0.0785, 0.2121], ["B", 0.7184, 0.1682, 0.6207], ["O", 0.6672, 0.0782, 0.6076], ["B", 0.2324, 0.9086, 0.2046], ["O", 0.2991, 0.4134, 0.5849], ["B", 0.6857, 0.3985, 0.7431], ["B", 0.5874, 0.9119, 0.315], ["B", 0.1852, 0.8024, 0.0462], ["O", 0.0399, 0.301, 0.2939], ["O", 0.5447, 0.7717, 0.5467], ["O", 0.1395, 0.7475, 0.7135], ["B", 0.8254, 0.2677, 0.7585], ["B", 0.1587, 0.497, 0.0057], ["O", 0.6861, 0.0608, 0.1933], ["O", 0.0509, 0.5095, 0.9819], ["B", 0.1722, 0.5993, 0.536], ["O", 0.5854, 0.3519, 0.7535], ["Ti", 0.0937, 0.2589, 0.7607], ["O", 0.9025, 0.5819, 0.3003], ["Ti", 0.3829, 0.7875, 0.3037], ["O", 0.929, 0.6321, 0.0226], ["B", 0.9968, 0.5631, 0.0559], ["B", 0.3007, 0.374, 0.6853], ["O", 0.5393, 0.9966, 0.3471], ["O", 0.8823, 0.1483, 0.1438], ["O", 0.9113, 0.4137, 0.3298], ["B", 0.2626, 0.2802, 0.375], ["O", 0.507, 0.5001, 0.6977], ["O", 0.081, 0.9786, 0.3822], ["O", 0.2051, 0.3429, 0.7338]]}, "run_times": ["r²SCAN and HSE06 on the channel in our DFT code, 2 runs (3 to 12 atoms): 8 to 30 s each on 16 vCPUs (AMD EPYC, Intel Xeon).", "melt, quench and vibrations of the glass with PET-MAD, 6 runs (130 atoms): 2,050 to 2,421 s each on 4 vCPUs (Intel Xeon).", "r²SCAN relaxation of the glass in our DFT code, 6 runs (130 atoms): 234 to 874 s each on 16 vCPUs (AMD EPYC).", "levels of the glass in our DFT code, once with HSE06 and twice with dielectric-dependent PBE0, 6 runs (130 atoms): 256 to 439 s each on 16 vCPUs (AMD EPYC).", "melt and quench of the film with PET-MAD, 16 runs (152 atoms): 2,511 to 3,055 s each on 4 vCPUs (AMD EPYC).", "relaxation of the sheet on the film with PET-MAD and D3, 16 runs (188 atoms): 616 to 870 s each on 4 vCPUs (AMD EPYC).", "r²SCAN+rVV10 relaxation of the stack in our DFT code, 16 runs (188 atoms): 75 to 127 s each on 16 vCPUs (AMD EPYC, Intel Xeon)."]}